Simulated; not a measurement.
{"formula": "NbCoRuIn", "space_group": "F-43m", "property": "plasma frequency and Fermi velocity", "method": {"name": "r²SCAN", "program": "The DFT code and BoltzTraP2 26.3.1", "known_error": "In our tests on 28 metals, its plasma frequencies missed the measured ones by 13% in the median and were mostly too high, most of all in the magnets Fe and FeSn, at 1.7 and 2.6 times the measured."}, "notes": ["BoltzTraP2 interpolated the bands from 168 irreducible k-points. The sums over the Fermi surface are at 300 K, without spin–orbit coupling, averaged over magnetic domains. The plasma frequency is Drude's, unscreened. All electrons are taken to have one mean free path λ, which isn't calculated. Correlations that make electrons heavier are left out.", "These are the figures of the magnetic order that is given, and can change much with that order.", "The remaining notes are on the crystal's structure and ground state.", "r²SCAN puts the magnetic metals Cr, Fe and Co too low in energy beside many of their compounds, so one that has been made can seem unstable, most of all where that element is among its competing phases.", "r²SCAN can give a metal moments that are too large, or that the real one lacks, and can choose the wrong order."], "values": {"plasma_frequency_eV": 2.68, "rms_fermi_velocity_1e5_m_per_s": 3.18, "resistivity_times_mean_free_path_1e-16_ohm_m2": 23.6}, "structure": {"cell": {"a": 6.273}, "sites": [["Nb", "4a", 0, 0, 0], ["Co", "4c", 0.25, 0.25, 0.25], ["Ru", "4d", 0.75, 0.75, 0.75], ["In", "4b", 0.5, 0.5, 0.5]], "relaxed_in": "r²SCAN", "starting_structure": "a calculated one from the Open Quantum Materials Database"}, "ground_state": {"method": "r²SCAN", "program": "dft", "energy_above_hull_meV_per_atom": 49, "magnetic_order": "antiferromagnetic"}, "notes_on_the_results": {"notes": ["On their own k-mesh, these sums have 0.42 states per eV and atom at the Fermi level."]}, "run_times": {"this_property": ["r²SCAN single point with band energies, 3 runs (8 atoms, 720 k-points, spin-polarised): from 27 s (bands at 168 k-points) to 60 s (bands at 320 k-points) on 16 vCPUs (Intel Xeon), summing to 2.2 min.", "BoltzTraP2, band interpolation and Boltzmann transport, 2 runs (8 atoms): 4 s (10 bands, 72 irreducible k-points) and 4 s (8 bands, 168 irreducible k-points) on 4 vCPUs (AMD EPYC).", "Together these used 35 vCPU-minutes."]}}